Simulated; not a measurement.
{"formula": "Cu2CdGeSe3S", "space_group": "Cm", "property": "point defect", "of": {"defect": "Ge vacancy"}, "method": {"name": "r²SCAN supercell at one k-point, searched from several starting structures in PBEsol, corrected for its size, and set against HSE06's band edges", "program": "VASP 6.6.1, with our DFT code for the band edges and the permittivity, and pydefect 0.10.1 for the correction"}, "notes": ["Charges from +2 to −4 were calculated, in a supercell of 48 atoms whose images lie 10.5 Å apart. There, at one mean-value k-point, away from Γ, VASP relaxed 42 defect structures with PBEsol, and then, with r²SCAN, the best at each charge that the defect held. A relaxation stops, often at its first step in the second functional, once it is predicted to gain under 4 meV more in the first or 8 meV in the second, and that gain is counted. One that runs out of steps may have up to 50 meV left. The size correction (after Kumagai and Oba) uses a static permittivity of 11.6 to 12.0 by axis, from our DFT code's perturbation theory with r²SCAN. That functional gives this crystal a direct gap of only 0.30 eV, so the permittivity is a rough one, from a coarse k-mesh that avoids the points of high symmetry.", "At a charge of −2 or above, the vacancy's holes can bond the anions around it in many ways. So further starting structures brought those anions together, or moved one towards the empty site. The most promising new structures, if any, were also relaxed in r²SCAN, and count where it finds them clearly lower. A still lower one isn't ruled out.", "The remaining notes are on the crystal's structure and ground state.", "r²SCAN puts Cu's and Ag's filled d levels too high, so such a compound's gap is typically 0.6 to 1.1 eV too narrow, and can close."], "caution": "Some of these results are doubtful; see the notes after them.", "values": {"host_band_gap_eV": 1.02, "stable_charges": null, "transition_levels": [{"charges": "+2/0", "above_valence_band_eV": null, "below_conduction_band_eV": null}, {"charges": "0/-1", "above_valence_band_eV": null, "below_conduction_band_eV": null}], "formation_energy_with_fermi_level_at_valence_band_top_eV": {"+2": 2.55, "+1": 3.0, "0": null, "-1": null, "-2": 4.97, "-3": 6.3, "-4": 7.43}, "formation_energy_with_fermi_level_in_mid_gap_eV": null, "growth_for_these_energies": {"favours_the_defect": "most", "chemical_potentials_from_elements_at_0_K_eV": {"Ge": 0.0}, "in_equilibrium_with": ["the phases into which the crystal would decompose, in its place", "elemental Ge"]}, "unpaired_electrons": {"+2": 0, "0": 0, "-1": 1}, "capture_of_a_carrier": {"charge_before": 2, "captures": "electron", "zero_phonon_line_eV": 0.57, "relaxation_energy_eV": 0.21, "mean_phonon_energy_meV": 18, "huang_rhys_factor": 11.4, "classical_barrier_to_nonradiative_capture_eV": 0.16, "emission_peak_if_radiative_eV": 0.36, "emission_width_at_300_K_eV": 0.25}}, "structure": {"cell": {"a": 8.054, "b": 8.074, "c": 6.76, "beta": 126.05}, "sites": [["Cu", "4b", 0, 0.2356, 0], ["Cd", "2a", 0.4869, 0, 0.4781], ["Ge", "2a", 0.9993, 0, 0.4831], ["Se", "2a", 0.6307, 0, 0.2102], ["Se", "4b", 0.1311, 0.2315, 0.757], ["S", "2a", 0.0929, 0, 0.2239]], "relaxed_in": "r²SCAN", "starting_structure": "a calculated one from the Open Quantum Materials Database"}, "ground_state": {"method": "r²SCAN", "program": "our DFT code", "energy_above_hull_meV_per_atom": 9, "magnetic_order": "none"}, "notes_on_the_results": {"notes": ["Aligned by the mean electrostatic potential, HSE06's valence-band top lies 0.56 eV below r²SCAN's, and its conduction-band bottom 0.15 eV above r²SCAN's, whose gap is 0.31 eV with the supercell's settings. Unless it is said below, a deep level stays put while those edges move, so its depth changes by that edge's shift.", "At a charge of −1, with one unpaired electron and 56% of the atoms' spin on one Se and three Cu, its nearest S (at first 2.28 Å away) moves about 0.05 Å inwards, and its 3 nearest Se (at first 2.40 Å away) move by up to 0.7 Å inwards, and two Se have formed a bond of 2.48 Å. At a charge of +2, one Se atom nearby moves 2.4 Å, into the empty site, and then has 1 S at 2.40 Å and 2 Se at 2.45 Å.", "At a charge of −2 it or the atoms near it can rearrange, but the best such structure that was found misses being stable by 0.16 eV where it comes nearest: its nearest S (at first 2.28 Å away) moves by under 0.05 Å on average, and its 3 nearest Se (at first 2.40 Å away) move by 0.2 to 0.6 Å inwards, and two Se have formed a bond of 2.50 Å.", "These energies put the crystal 9 meV per atom above its competing phases of other formulas, which is within the functional's error, so it is taken as level with them, which narrows the chemical potentials' range or fixes them.", "At a charge of +2 the defect can capture an electron from the conduction-band bottom, which frees 0.57 eV. The atoms then move, by 3.3 amu^½ Å in mass-weighted distance, and give 0.21 eV to phonons, so the emission peaks at 0.36 eV. Of that relaxation, 0.06 eV is the correction for the cell's size, mostly for the ions' polarisation beyond it. The motion and its forces are only those within the cell. By the forces that set off that motion, the phonons' mean energy is 18 meV, and so the Huang–Rhys factor is 11. That makes the band 0.15 eV wide at half its height in the cold, and 0.25 eV at 300 K. The two states' parabolas cross 0.16 eV up, which is the classical barrier to capture without light. Any error in HSE06's gap passes into these energies. This capture is at the level (+2/+1), 0.45 eV above the valence-band top and 0.57 eV below the conduction-band bottom. That isn't among the levels above, since the state at a charge of +1 misses being stable by 0.04 eV where it comes nearest. In that state, with one unpaired electron and 60% of the atoms' spin on one S and three Se, one Se atom nearby moves 2.5 Å, into the empty site, and then has 1 S at 2.49 Å and 2 Se at 2.51 Å. Stiff modes rule the phonons' mean energy, so the Huang–Rhys factor is a lower bound. In our tests in GaN, this method's emission peaks were 0.15 to 0.9 eV too low.", "The closed shell at a charge of 0 came out unstable beside a stable open one, from whose structure it wasn't started. So a lower form or spin of it may have been missed, and its energy and levels aren't settled. That charge may be the lowest in mid-gap, so the energy there isn't settled.", "These numbers aren't settled, and are only for information. The charges that came out stable are +2 and −1. With the Fermi level at the valence-band top, the formation energy came out at 3.65 eV at a charge of 0 and 3.79 eV at −1. Counted from the valence-band top, the runs put the level (+2/−1) at 0.41 eV. In mid-gap the formation energy came out at 3.28 eV.", "The energy at a charge of −1 and the levels beside it aren't settled, since they turn on whether one of its orbitals shifts with a band edge from r²SCAN to HSE06. At a charge of −3, where it isn't stable, the last carriers may be the band's own, which only so small a cell holds near the defect. The size correction reaches 3.2 eV, so the energy at a charge of −3 and −4 is less sure. Its structure at a charge of 0 isn't described here, and may differ by bonds that are broken or made. At a charge of +2 it has in effect become Se on Ge's site beside a vacancy of Se. No barrier to that change was calculated, so a plain vacancy may persist, with other levels. Only the nearest neighbours are listed, so longer bonds may be left out."], "on_the_method": {"known_error": "This sort of defect wasn't checked systematically, but donors' levels deeper than 0.1 eV were 0.4 eV from measured ones on average, and anion vacancies' 0.6 eV; formation energies were 0.5 eV off for Schottky and Frenkel pairs, nearly all in halides, and a like calculation of neutral oxygen vacancies was 0.8 eV off."}}, "run_times": {"this_property": ["Our DFT code, r²SCAN single point (8 atoms, 60 k-points): 16 s on 4 vCPUs (Intel Xeon Platinum 8175M).", "Our DFT code, HSE06 single point with band energies (8 atoms, 80 k-points, bands at 1 k-point): 80 s on 16 vCPUs (AMD EPYC).", "Our DFT code, r²SCAN single point with band energies (8 atoms, 5×5×5 k-mesh, bands at 4 k-points): 15 s on 4 vCPUs (AMD EPYC).", "Our DFT code, r²SCAN DFPT permittivity and Born charges with their ground state (8 atoms, 48 k-points): 2.5 min on 16 vCPUs (AMD EPYC).", "Our DFT code, r²SCAN DFPT Γ-point phonons with their ground state (8 atoms, 48 k-points): 15 min on 16 vCPUs (AMD EPYC).", "pydefect, finite-size charge corrections, 40 runs: 1 to 3 s each on 4 vCPUs, summing to 89 s.", "Its runs, timed or not, include those on the perfect crystal, and any on an element, but not those behind its hull of competing phases."]}}